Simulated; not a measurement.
{"formula": "RbLiUS3", "space_group": "Cmcm", "property": "orbital make-up of the electronic states", "method": {"name": "r²SCAN+rVV10, with Löwdin's projections of the states", "program": "our DFT code", "known_error": "In our tests on 61 crystals, our DFT code and VASP agreed within 0.05 eV on a centre and 1 point on a share nine times in ten, but another choice of orbitals often changes a share by 10 to 60% of itself, and typically moves a centre by 0.1 eV, or by 0.3 for an early metal's d and 0.7 for a metal's p."}, "notes": ["Our DFT code projects the states on free atoms' orbitals, made orthogonal by Löwdin's method, and our own script averages over energy, so counts and shares are approximate.", "A shell's centre is the mean energy of the middle 80% of its filled states, over all its element's atoms, and its marks are the means around their 10% and 90% points. Its count includes its share of the bonds, so a formally empty shell has one too.", "Energies are from the valence-band top, and states are counted down to −12 eV, or −17 for Rb 4p, U 6d and S 3p. A shell may have gaps between its marks, so its centre is a mean and needn't be a level. Weight in a distant band can pull a mark far out, and the centre too.", "In reality the 5f states of U are much changed by spin–orbit coupling and by correlation, which are left out, so their figures are only a rough guide.", "The shares of the highest filled and the lowest empty state are means over any states that are degenerate with them. Those within 0.3 eV can differ, since a flatter band nearby can outweigh that state.", "The rest of the states lies in shells that aren't named, such as most elements' outer s, or in no orbital, as between the atoms. Most metals' empty p shells aren't projected on, so their neighbours' counts and shares take in part of that weight.", "The d shell of U is wide enough to take in part of the neighbours' states, so its weight in the filled states can be too high.", "These states are calculated without spin–orbit coupling, which would split Rb 4p.", "The remaining notes are on the crystal's structure and ground state.", "A partly filled 5f shell has several states in r²SCAN, and a calculation can end in one that is up to 0.1 eV per atom above the lowest, with another gap and another ranking of the magnetic orders.", "The ground state's moments on uranium are the spins alone, without the orbital moments that spin–orbit coupling brings. The real moments on uranium, and their order, may be quite different, or they may vanish.", "r²SCAN puts the filled 5f levels of uranium too high and the empty ones too low, so the real gap may be much wider than r²SCAN's.", "With spin–orbit coupling a gap in r²SCAN+rVV10 is usually too narrow, so it needn't be nearer the real one than the gap without.", "r²SCAN+rVV10 can choose the wrong magnetic order, or give one to a crystal that really has none."], "caution": "The crystal's structure or ground state is in some doubt; see the notes after the results.", "values": {"filled_shells": {"Rb 4p": {"electrons_per_atom": 6.0, "centre_eV": -11.01, "lower_mark_eV": -11.3, "upper_mark_eV": -10.9}, "U 6d": {"electrons_per_atom": 2.4, "centre_eV": null, "lower_mark_eV": null, "upper_mark_eV": -2.5}, "U 5f": {"electrons_per_atom": 2.9, "centre_eV": -0.78, "lower_mark_eV": -2.5, "upper_mark_eV": -0.1}, "S 3p": {"electrons_per_atom": 4.7, "centre_eV": -2.68, "lower_mark_eV": -3.8, "upper_mark_eV": -1.8}}, "shares_within_0.3_eV_of_the_valence_band_top_percent": {"U 5f": 90, "S 3p": 8, "U 6d": 1, "the rest": 1}, "shares_within_0.3_eV_of_the_conduction_band_bottom_percent": {"U 5f": 85, "S 3p": 9, "U 6d": 3, "the rest": 4}, "shares_of_the_highest_filled_state_percent": {"U 5f": 88, "S 3p": 11, "the rest": 1}, "shares_of_the_lowest_empty_state_percent": {"U 5f": 88, "S 3p": 5, "U 6d": 3, "the rest": 4}}, "structure": {"cell": {"a": 4.116, "b": 13.987, "c": 10.547}, "sites": [["Rb", "4c", 0, 0.2605, 0.25], ["Li", "4c", 0, 0.5387, 0.25], ["U", "4a", 0, 0, 0], ["S", "4c", 0, 0.9492, 0.25], ["S", "8f", 0, 0.3789, 0.5518]], "relaxed_in": "r²SCAN+rVV10", "starting_structure": "a calculated one from the Open Quantum Materials Database"}, "ground_state": {"method": "r²SCAN+rVV10", "program": "our DFT code", "energy_above_hull_meV_per_atom": 0, "magnetic_order": "antiferromagnetic"}, "notes_on_the_results": {"notes": ["Part of U 6d lies far down, among the s bands, which pull its lower mark down to −12.5 eV, and can pull its centre too, which comes out at −4.75 eV, so neither is given as a value.", "The highest energy at which Rb 4p holds most of the states is −10.78 eV, and the next band begins 6.35 eV above that.", "The remaining notes are on the crystal's structure and ground state.", "In its magnetic order, a distortion shifts atoms by up to 0.01 Å, which is averaged out in the structure that is given."]}, "run_times": {"this_property": ["Our DFT code, r²SCAN+rVV10 single point with density of states (24 atoms, 60 k-points, 336-point k-mesh for the density of states, spin-polarised): 6.9 min on 16 vCPUs (Intel Xeon)."]}}